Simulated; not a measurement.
{"fragment": "SiH3N(CH3)2", "formula": "SiC2H9N", "covered_by": "Si*, 12 in the cell, or 8.9 a nm²", "face": "Mo₃Si(110)", "about": "Part of a network of reactions for the thermal atomic layer deposition of Mo3Si on itself. The slab was cut from the crystal at rev-vdW-DF2's lattice (a = 4.891 Å), and is 6.7 Å thick, with its lowest 44% of atoms held and Si outermost. In rev-vdW-DF2 it had the lowest surface energy of 15 endings of 5 low-index faces that aren't polar, each in its smallest cell, at chemical potentials midway between those of the film's equilibria with its two neighbouring solids. In rev-vdW-DF2's tests of this slab with Cl, CO and an adatom, a finer k-mesh than the energies' moved an energy of adsorption by up to 0.008 eV (0.5%), a wider cell (where the site was the same) by 0.005 eV (0.3%), and more held layers by 0.05 eV (3.1%), where the percentages are of those energies' mean size.", "method": "Plane-wave PAW DFT in our DFT code. rev-vdW-DF2 made the structures and vibrations, from starts that learned potentials proposed, and r²SCAN+rVV10, optB88-vdW and RPBE are single points on those structures. optB88-vdW is close kin to rev-vdW-DF2, so their agreement shows little. RPBE has no dispersion, so it binds large fragments too weakly, to the slab and to each other. A star marks what is adsorbed. Energies are electronic, with no zero-point energy unless they say so. PET-MAD ran with D3 dispersion. The slab is Mo48Si24, with its lowest 32 atoms held, in a cell of 1.35 nm² by 25 Å, with a dipole correction. Its k-mesh is 2×2 shifted for structures and 3×3 shifted for energies, which are extrapolated from a Gaussian smearing of 0.2 eV. Each energy had a search for lower electronic states. rev-vdW-DF2's also tested for a magnet, and the other methods have spin only where it found one. In a bond or a structure the slab's atoms are marked (s) and the layer's (l), and z is from the slab's highest atom under the layer alone. Atoms count as bonded within 1.22 times the sum of their covalent radii plus 0.1 Å, and hollows of different stacking aren't told apart. Wavenumbers are with the slab held still, so by the reduced mass the stretch of a bond to one of its atoms is too low, by up to about half where that atom is much the lighter. The layer is held still too, so the stretch of a heavy atom's bond to one of its light atoms can be several times too low. The layer serves as the surface. Its atoms stay near their places in the lowest arrangement found in which all touch the slab, and none of the slab's moves by over about 1.8 Å. Each energy is taken against that layer alone. Whatever the equation names is added to the whole layer. Whether such a layer would form, or last at a process's temperature, isn't tested here.", "the_layer_alone_in_rev-vdW-DF2": {"copies_by_their_bonds": {"Si to 3 Mo and 2 Si": 6, "Si to 2 Mo and 2 Si": 4, "Si to 3 Mo and 1 Si": 2}, "contacts_of_bonding_length_between_copies": {"Si–Si": 9}}, "known_errors": ["Against 9 binding energies of H, O and small molecules on Ru, Rh and Ir, derived from measurements, the mean absolute error was 0.33 eV (29% of the mean size) in rev-vdW-DF2, 0.49 (43%) in r²SCAN+rVV10, 0.33 (29%) in optB88-vdW and 0.29 (25%) in RPBE. In rev-vdW-DF2, all of them were too strong. RPBE's error is mostly that of NH₃ and two alkanes, which it binds too weakly or not at all. In rev-vdW-DF2, 7 differences between them of over 0.2 eV (0.61 on average) were 25% off, and 100% had the right sign. So rev-vdW-DF2 missed our pass mark (0.2 eV and 25%, with differences under 50% off and 85% right in sign). Trends between faces are barely tested. No measured case had a halogen, a precursor or a large ligand, or was on Mo or a compound.", "That check is of clean faces. Among spectators only two values were checked, water's binding among O on Ru and CO's barrier to burning among O on Rh (with 0.44 of a layer, against the measured 0.5), and the mean absolute error was 0.18 eV (20% of the mean size) in rev-vdW-DF2, 0.33 (37%) in r²SCAN+rVV10, 0.18 (21%) in optB88-vdW and 0.27 (30%) in RPBE. These are too few for a pass.", "A lower arrangement may exist. A fragment that is no step's reactant has seldom had such a start.", "Of 161 random states and tops on covered faces, a search twice as long from another seed found one lower by over 0.1 eV for 29 (18%), by 1.12 eV at most, and only a higher one for 25. It found one for 1 of the 2 that had none.", "In 14 random cases with no spin in the narrower cells, VASP's r²SCAN+rVV10 gave the saddles' heights over their two ends within 0.008 eV of this program's on average (1.0% of their mean size), and 0.04 eV at worst."], "search": "The learned potential PET-MAD relaxed 112 starts, and then 64 changes to the lowest. The starts brought the free molecule down onto the layer, so a lower form may lie behind a barrier. Another learned potential relaxed the lowest again, with more starts. DFT relaxed 4 of the proposed structures.", "reaction": "SiH3N(CH3)2(g) → SiH3N(CH3)2*", "its_energy_eV": {"covered": {"rev-vdW-DF2": -0.94, "r²SCAN+rVV10": -1.15, "optB88-vdW": -0.93, "RPBE": 0.22, "range": "1.37 eV, 169% of their mean size (0.22 eV without RPBE)", "signs": "differ, but only by RPBE's"}, "clean": {"rev-vdW-DF2": -2.26, "r²SCAN+rVV10": -2.46, "optB88-vdW": -2.1, "RPBE": -1.1}}, "rise_from_the_clean_face_eV": {"rev-vdW-DF2": 1.33, "r²SCAN+rVV10": 1.31, "optB88-vdW": 1.17, "RPBE": 1.33, "range": "0.16 eV, 12% of their mean size (0.16 eV without RPBE)", "signs": "agree"}, "in_rev-vdW-DF2": {"bonded": "N to 1 Si", "bonded_on_the_clean_face": "N to 1 Si; Si to 2 Mo and 2 Si; H to 1 Mo (×2)", "bonds_to_the_slab_Å": {"N5–Si(l)": [1.97]}, "own_bonds_Å": {"C1–N5": 1.49, "N5–C6": 1.5, "N5–Si10": 1.86, "Si10–H11": 1.49, "Si10–H12": 1.48, "Si10–H13": 1.48}, "bader_charge_e": -0.09, "bader_charges_e": {"C1": 0.26, "N5": -1.51, "C6": 0.25, "Si10": 2.66}, "work_function_eV": {"the_layer_alone": 4.97, "with_it": 3.84}, "wavenumbers_cm-1": "70 79 93 150 209 216 237 269 270 310 323 429 580 645 693 771 834 866 913 990 1075 1094 1151 1204 1379 1404 1421 1431 1440 1449 2145 2183 2229 2924 2931 2997 3010 3021 3023", "structure_Å": "C1 0.00 0.00 3.86; H2 -0.13 -0.98 3.39; H3 0.16 -0.13 4.95; H4 -0.90 0.61 3.70; N5 1.18 0.70 3.26; C6 1.42 1.99 3.99; H7 0.51 2.60 3.96; H8 1.70 1.77 5.03; H9 2.24 2.54 3.50; Si10 2.70 -0.36 3.40; H11 2.82 -0.61 4.87; H12 2.30 -1.58 2.67; H13 3.78 0.54 2.92; Si(l) 0.91 1.11 1.36"}, "notes": ["SiH3N(CH3)2* is bound differently on the clean face (N to 1 Si; Si to 2 Mo and 2 Si; H to 1 Mo (×2)), so the two faces' values are of unlike states."], "run_times": ["a search for a fragment's layers with the learned potential PET-MAD (104 atoms): 2,033 s on 16 vCPUs (AMD EPYC).", "anneals by molecular dynamics, and relaxations with a learned potential, and not DFT (84 atoms): 94 s on one shared H100.", "relaxations with a learned potential, and not DFT, 2 runs (84 to 97 atoms): 1 to 29 s each on one shared H100.", "rev-vdW-DF2 relaxation of a slab in our DFT code, 9 runs (84 to 97 atoms): 54 to 220 s each on 16 vCPUs (AMD EPYC, Intel Xeon).", "rev-vdW-DF2 single point on a slab in our DFT code, with a search for lower electronic states, 4 runs (84 to 97 atoms): 22 to 727 s each on 16 vCPUs (AMD EPYC, Intel Xeon).", "a search for a fragment's poses with the learned potential PET-MAD (97 atoms): 1,008 s on 16 vCPUs (Intel Xeon).", "r²SCAN+rVV10 single point on a slab in our DFT code, with a search for lower electronic states, 2 runs (84 to 97 atoms): 233 to 291 s each on 16 vCPUs (Intel Xeon).", "optB88-vdW single point on a slab in our DFT code, with a search for lower electronic states, 2 runs (84 to 97 atoms): 70 to 210 s each on 16 vCPUs (Intel Xeon).", "RPBE single point on a slab in our DFT code, with a search for lower electronic states, 2 runs (84 to 97 atoms): 58 to 61 s each on 16 vCPUs (AMD EPYC, Intel Xeon).", "rev-vdW-DF2 force constants of an adsorbate by finite differences in our DFT code, 3 runs (97 atoms): 531 to 927 s each on 16 vCPUs (AMD EPYC, Intel Xeon)."]}